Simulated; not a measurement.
{"formula": "C12H8Cl3NO2S", "space_group": "P-1", "property": "electric field gradients and quadrupole couplings", "method": {"name": "r²SCAN+rVV10", "program": "dft", "known_error": "In our tests on 74 crystals, 83 quadrupole couplings of various elements lay typically 10% from the measured ones, and within 25% four times in five, though small ones can be far off."}, "notes": ["The gradients are for atoms at rest. Vzz is the tensor's principal value of largest size. A coupling is the size of eQVzz/h, for the isotope's tabulated quadrupole moment Q (Stone, IAEA, INDC(NDS)-0833, 2021). A site's number counts its element's sites in the structure's order.", "Our tests had no ²H, and no ¹⁴N in a molecule. Where water or a CH₃, NH₃ or NH₄ group turns, a measured coupling is an average, and can be far smaller.", "The remaining notes are on the crystal's structure and ground state.", "In a crystal of molecules, the gap in r²SCAN+rVV10 was typically 35 to 45% narrower than by G₀W₀ in our tests."], "values": {"sites": {"C1": {"Vzz_1e21_V_per_m2": 2.5, "asymmetry": 0.24}, "C2": {"Vzz_1e21_V_per_m2": 1.66, "asymmetry": 0.35}, "C3": {"Vzz_1e21_V_per_m2": -3.55, "asymmetry": 0.67}, "C4": {"Vzz_1e21_V_per_m2": 2.6, "asymmetry": 0.23}, "C5": {"Vzz_1e21_V_per_m2": 1.33, "asymmetry": 0.17}, "C6": {"Vzz_1e21_V_per_m2": -3.67, "asymmetry": 0.48}, "C7": {"Vzz_1e21_V_per_m2": 3.21, "asymmetry": 0.18}, "C8": {"Vzz_1e21_V_per_m2": -3.51, "asymmetry": 0.54}, "C9": {"Vzz_1e21_V_per_m2": 3.01, "asymmetry": 0.16}, "C10": {"Vzz_1e21_V_per_m2": -3.01, "asymmetry": 0.09}, "C11": {"Vzz_1e21_V_per_m2": -2.06, "asymmetry": 0.27}, "C12": {"Vzz_1e21_V_per_m2": 1.69, "asymmetry": 0.54}, "H1": {"Vzz_1e21_V_per_m2": 2.83, "asymmetry": 0.07, "isotope": "2H", "quadrupole_coupling_size_MHz": 0.195, "highest_NQR_line_MHz": 0.15}, "H2": {"Vzz_1e21_V_per_m2": 2.87, "asymmetry": 0.11, "isotope": "2H", "quadrupole_coupling_size_MHz": 0.198, "highest_NQR_line_MHz": 0.154}, "H3": {"Vzz_1e21_V_per_m2": 2.88, "asymmetry": 0.08, "isotope": "2H", "quadrupole_coupling_size_MHz": 0.199, "highest_NQR_line_MHz": 0.153}, "H4": {"Vzz_1e21_V_per_m2": 2.87, "asymmetry": 0.06, "isotope": "2H", "quadrupole_coupling_size_MHz": 0.198, "highest_NQR_line_MHz": 0.152}, "H5": {"Vzz_1e21_V_per_m2": 2.84, "asymmetry": 0.06, "isotope": "2H", "quadrupole_coupling_size_MHz": 0.197, "highest_NQR_line_MHz": 0.151}, "H6": {"Vzz_1e21_V_per_m2": 2.84, "asymmetry": 0.06, "isotope": "2H", "quadrupole_coupling_size_MHz": 0.197, "highest_NQR_line_MHz": 0.15}, "H7": {"Vzz_1e21_V_per_m2": 3.05, "asymmetry": 0.23, "isotope": "2H", "quadrupole_coupling_size_MHz": 0.21, "highest_NQR_line_MHz": 0.17}, "H8": {"Vzz_1e21_V_per_m2": 2.87, "asymmetry": 0.08, "isotope": "2H", "quadrupole_coupling_size_MHz": 0.198, "highest_NQR_line_MHz": 0.152}, "O1": {"Vzz_1e21_V_per_m2": 12.0, "asymmetry": 0.23, "isotope": "17O", "quadrupole_coupling_size_MHz": 7.45, "highest_NQR_line_MHz": 2.21}, "O2": {"Vzz_1e21_V_per_m2": 11.5, "asymmetry": 0.25, "isotope": "17O", "quadrupole_coupling_size_MHz": 7.11, "highest_NQR_line_MHz": 2.11}, "N": {"Vzz_1e21_V_per_m2": -9.44, "asymmetry": 0.37, "isotope": "14N", "quadrupole_coupling_size_MHz": 4.67, "highest_NQR_line_MHz": 3.93}, "S": {"Vzz_1e21_V_per_m2": 5.07, "asymmetry": 0.23, "isotope": "33S", "quadrupole_coupling_size_MHz": 8.51, "highest_NQR_line_MHz": 4.29}, "Cl1": {"Vzz_1e21_V_per_m2": 35.1, "asymmetry": 0.1, "Vzz_axis": "towards a neighbouring C", "isotope": "35Cl", "quadrupole_coupling_size_MHz": 69.3, "highest_NQR_line_MHz": 34.7}, "Cl2": {"Vzz_1e21_V_per_m2": 35.3, "asymmetry": 0.07, "Vzz_axis": "towards a neighbouring C", "isotope": "35Cl", "quadrupole_coupling_size_MHz": 69.7, "highest_NQR_line_MHz": 34.9}, "Cl3": {"Vzz_1e21_V_per_m2": 35.0, "asymmetry": 0.14, "Vzz_axis": "towards a neighbouring C", "isotope": "35Cl", "quadrupole_coupling_size_MHz": 69.1, "highest_NQR_line_MHz": 34.7}}}, "structure": {"cell": {"a": 4.876, "b": 11.266, "c": 12.965, "alpha": 115.43, "beta": 88.96, "gamma": 96.38}, "sites": [["C", "2i", 0.0105, 0.1151, 0.2884], ["C", "2i", 0.0255, 0.2438, 0.7618], ["C", "2i", 0.0572, 0.2316, 0.6512], ["C", "2i", 0.0397, 0.8557, 0.8853], ["C", "2i", 0.081, 0.6972, 0.3912], ["C", "2i", 0.1223, 0.9183, 0.8162], ["C", "2i", 0.179, 0.2442, 0.1514], ["C", "2i", 0.1576, 0.6706, 0.1714], ["C", "2i", 0.2278, 0.2157, 0.3251], ["C", "2i", 0.2637, 0.6119, 0.3211], ["C", "2i", 0.309, 0.28, 0.2569], ["C", "2i", 0.3052, 0.5986, 0.2102], ["H", "2i", 0.0547, 0.9365, 0.66], ["H", "2i", 0.0523, 0.7078, 0.4776], ["H", "2i", 0.1396, 0.1899, 0.7946], ["H", "2i", 0.147, 0.8838, 0.9662], ["H", "2i", 0.2449, 0.2942, 0.0986], ["H", "2i", 0.3351, 0.2429, 0.4059], ["H", "2i", 0.3496, 0.5616, 0.4515], ["H", "2i", 0.4507, 0.536, 0.1557], ["O", "2i", 0.2777, 0.5902, 0.601], ["O", "2i", 0.2941, 0.5772, 0.7878], ["N", "2i", 0.4101, 0.5491, 0.3719], ["S", "2i", 0.4331, 0.5843, 0.6922], ["Cl", "2i", 0.2071, 0.6537, 0.0331], ["Cl", "2i", 0.2794, 0.1229, 0.5635], ["Cl", "2i", 0.3964, 0.043, 0.8627]], "relaxed_in": "r²SCAN+rVV10", "starting_structure": "a measured one from the Crystallography Open Database"}, "ground_state": {"method": "r²SCAN+rVV10", "program": "dft", "energy_above_hull_meV_per_atom": 293, "magnetic_order": "none"}, "notes_on_the_results": {"notes": ["By Löwdin's projections, Cl1's p orbital along the axis of Vzz holds 1.26 electrons, and the two across it 1.94 each on average; Cl2's p orbital along the axis of Vzz holds 1.28 electrons, and the two across it 1.94 each on average; Cl3's p orbital along the axis of Vzz holds 1.27 electrons, and the two across it 1.93 each on average. These counts move charge from anions to cations, so they compare only between sites with like neighbours, and to about 0.03 electron. In our tests such counts followed large changes of a gradient, but not always those of about 10%.", "The remaining notes are on the crystal's structure and ground state.", "Its volume ends 7% smaller than in the measured structure from which it began. The calculation leaves out thermal and zero-point expansion."]}, "run_times": {"this_property": ["r²SCAN+rVV10 single point with electric field gradients (54 atoms, 72 k-points): 43 s on 16 vCPUs (Intel Xeon).", "r²SCAN+rVV10 single point (54 atoms, 72 k-points): 62 s on 16 vCPUs (Intel Xeon).", "Together these used 28 vCPU-minutes."]}}